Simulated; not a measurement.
{"series": "Core levels after a step on GaN(10-10), with one NH₂ on each top Ga and one H on each top N: HfL₄ binds at N–H and loses L as HL", "what_changes": "the ligand L", "about": "These values are gathered from the members' own records, and the series may have further members that aren't given here. A pair of members is compared in the methods that have both. The methods disagree on it if two put it in opposite orders, each by more than any stated margin, and it's otherwise too close to tell if one is within that margin. Signs are counted likewise. A percentage is null where the mean size is within the margin. Agreement between methods doesn't show that they're right.", "quantities": [{"quantity": "Hf 4f7/2 binding energy from the clean face's vacuum level, in eV", "methods_and_checks": ["Plane-wave PAW DFT in VASP 6.6.1, as the difference of total energies with and without a core hole, corrected on a surface for the hole's periodic images. Each functional takes the same structure, which r²SCAN+rVV10 in our DFT code relaxed, mostly from a learned potential's proposal. Each element's binding energies are tied to one measured line, so the functionals' agreement on their size shows little, and it's their changes between members that test them. The runs have a frozen core, and on our test molecules r²SCAN's 2p shifts of Al, Si, P and S were on average 6 to 7% larger than all-electron PySCF's, by up to 0.6 eV, and some metals' were off by as large a share or more. A small shift whose initial- and final-state parts nearly cancel can be off by a larger one. A member with unlike atoms of an element gives the sort that its note names. Unless the quantity names an element, that atom can be of another element from one member to the next, as the one that binds comes first. Outside metals each face has its own zero, its vacuum level, so a change of binding energy between faces includes that of their potentials, and spectra wouldn't show it as it stands. Members can differ in their site and coverage, and their own records have the known errors."], "members": [{"member": "Cl", "note": "4f7/2 of Hf in Cl3Hf, bonded to 3 Cl, and to 2 N of the surface; its sort is unchecked against measurements", "r²SCAN": 20.53, "HSE06": 20.54, "PBEsol": 20.15}, {"member": "NMe₂", "note": "4f7/2 of Hf in C6H18HfN3, bonded to 3 N, and to 2 N of the surface; its sort is unchecked against measurements", "r²SCAN": 19.04, "HSE06": 19.04, "PBEsol": 18.71}], "agreement": {"margin": 0.1, "all methods": {"on_each_member's_sign": {"agree": 2, "disagree": 0}, "on_each_pair's_order": {"agree": 1, "disagree": 0}}, "HSE06 against r²SCAN": {"on_each_member's_sign": {"agree": 2, "disagree": 0}, "on_each_pair's_order": {"agree": 1, "disagree": 0}, "mean_difference": 0.005, "mean_absolute_difference_as_percent_of_the_mean_size": 0.0, "mean_absolute_difference_in_changes_between_members_as_percent_of_their_mean_size": 0.7}, "PBEsol against r²SCAN": {"on_each_member's_sign": {"agree": 2, "disagree": 0}, "on_each_pair's_order": {"agree": 1, "disagree": 0}, "mean_difference": -0.355, "mean_absolute_difference_as_percent_of_the_mean_size": 1.8, "mean_absolute_difference_in_changes_between_members_as_percent_of_their_mean_size": 3.4}}}, {"quantity": "shift from the substrate's own line, of a surface atom that the species has changed, in eV", "methods_and_checks": ["Plane-wave PAW DFT in VASP 6.6.1, as the difference of total energies with and without a core hole, corrected on a surface for the hole's periodic images. Each functional takes the same structure, which r²SCAN+rVV10 in our DFT code relaxed, mostly from a learned potential's proposal. Each element's binding energies are tied to one measured line, so the functionals' agreement on their size shows little, and it's their changes between members that test them. The runs have a frozen core, and on our test molecules r²SCAN's 2p shifts of Al, Si, P and S were on average 6 to 7% larger than all-electron PySCF's, by up to 0.6 eV, and some metals' were off by as large a share or more. A small shift whose initial- and final-state parts nearly cancel can be off by a larger one. A member with unlike atoms of an element gives the sort that its note names. Unless the quantity names an element, that atom can be of another element from one member to the next, as the one that binds comes first. Outside metals each face has its own zero, its vacuum level, so a change of binding energy between faces includes that of their potentials, and spectra wouldn't show it as it stands. Members can differ in their site and coverage, and their own records have the known errors."], "members": [{"member": "Cl", "note": "1s of surface N bonded to H and Ga, and to Hf of the species; its sort is unchecked against measurements", "r²SCAN": -0.22, "HSE06": -0.26, "PBEsol": -0.28}, {"member": "NMe₂", "note": "1s of surface N bonded to H and Ga, and to Hf of the species; its sort is unchecked against measurements", "r²SCAN": -0.71, "HSE06": -0.75, "PBEsol": -0.75}], "agreement": {"margin": 0.1, "all methods": {"on_each_member's_sign": {"agree": 2, "disagree": 0}, "on_each_pair's_order": {"agree": 1, "disagree": 0}}, "HSE06 against r²SCAN": {"on_each_member's_sign": {"agree": 2, "disagree": 0}, "on_each_pair's_order": {"agree": 1, "disagree": 0}, "mean_difference": -0.04, "mean_absolute_difference_as_percent_of_the_mean_size": 8.6, "mean_absolute_difference_in_changes_between_members_as_percent_of_their_mean_size": 0.0}, "PBEsol against r²SCAN": {"on_each_member's_sign": {"agree": 2, "disagree": 0}, "on_each_pair's_order": {"agree": 1, "disagree": 0}, "mean_difference": -0.05, "mean_absolute_difference_as_percent_of_the_mean_size": 10.8, "mean_absolute_difference_in_changes_between_members_as_percent_of_their_mean_size": 4.1}}}]}